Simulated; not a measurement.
{"title": "Ru dissolved in ScAl", "series": ["Guests in ScAl, on the Al site", "Guests in ScAl, on the Sc site", "Ru in intermetallic compounds, on a host atom's site"], "method": "Plane-wave PAW DFT in our DFT code, in a neutral periodic cell of the ideal crystal, of fixed size, at 0 K, with no zero-point energy or spin–orbit coupling. The learned potential PET-OMat-S 1.0 proposed starting structures, and gives none of the values. r²SCAN relaxed them with quicker settings: a 2×2×2 k-mesh, a smearing of 0.2 eV, coarser grids, larger cores for a host's late metals, and plane waves that fade out around 390 eV. r²SCAN's energies are single points at those structures, on a 5×5×5 mesh (interpolated from a coarser one) with that cutoff at 450 eV and a search for lower electronic and magnetic states, and are extrapolated from a smearing of 0.1 eV to none. PBEsol, RPBE and optB86b-vdW gave single points on the coarse mesh, with spin only where r²SCAN has moments and with those structures stretched to each one's own lattice, and take r²SCAN's correction for the mesh.", "definitions": "A solution energy is that of putting one guest atom in the crystal, and is positive where that costs energy. The guest comes from hexagonal close-packed Ru. A removed host atom goes to a reservoir at either of two limits. Each is where the host meets that pure element (hexagonal close-packed Sc; face-centred cubic Al) or, if that comes first, where the other element's vacancies cost nothing. Each method has its own limits, which are named as in r²SCAN. These are outer bounds, which ignore antisites, the host's other compounds and any that the guest would form. A relaxation volume is by how much the defect would swell a free crystal, from the cell's pressure. The strain energy is roughly what that swelling would take off the solution energy, and hasn't been taken off. A route's highest saddle includes the making of any vacancy, and so is its activation energy in equilibrium, along its easiest direction. Routes and sites that aren't listed aren't compared, and may be lower.", "known_errors": "These solution energies haven't been checked against measurements. In compounds, activation energies were on average 51% off the measured ones, and 9 of 10 were too high. That misses our mark for the values. In tests, a final mesh 1.6 times as dense moved 9 solution energies by 0.03 eV on average (0.9% of their size, and 0.06 eV at most). Cells of twice the size moved 15 solution energies by 0.05 eV on average (1.4% of their size, and 0.19 eV at most). VASP in our DFT code's place moved 9 solution energies by 0.01 eV on average (0.3% of their size, and 0.03 eV at most).", "doubts": ["Some of these results are doubtful; see the notes after them."], "host": {"name": "ScAl", "structure": "CsCl type", "space_group": "Pm-3m (221)", "r²SCAN lattice constants, Å": [3.371, 3.371, 3.371], "r²SCAN bulk modulus, GPa": 81, "supercell": "108 sites, at least 14.3 Å from their images", "formation energy, eV per atom": {"r²SCAN": -0.49, "PBEsol": -0.47, "RPBE": -0.43, "optB86b-vdW": -0.48}, "r²SCAN mean Bader charges, e": {"Sc": 1.28, "Al": -1.28}, "r²SCAN chemical potentials, in eV from the pure elements'": {"Sc-rich": {"Sc": 0.0, "Al": -0.98}, "Al-rich": {"Sc": -0.98, "Al": 0.0}}}, "sites": {"on the Sc site": {"solution energy, eV": {"against pure Sc": {"r²SCAN": 0.44, "PBEsol": 0.6, "RPBE": 0.36, "optB86b-vdW": 0.59}, "Sc-rich": {"r²SCAN": 0.44, "PBEsol": 0.6, "RPBE": 0.36, "optB86b-vdW": 0.59}, "Al-rich": {"r²SCAN": -0.55, "PBEsol": -0.33, "RPBE": -0.5, "optB86b-vdW": -0.36}}, "agreement": "r²SCAN, PBEsol, RPBE and optB86b-vdW put its value against pure Sc from 0.36 to 0.60 eV, a spread of 55% of r²SCAN's value.", "in r²SCAN": {"guest's nearest atoms' distances, Å": {"Al": [2.6, 2.61, 2.61, 2.61, 2.61, 2.61, 2.61, 2.61]}, "guest's Bader charge, e": -3.38, "guest's Bader volume, Å³": 30.3, "guest's moment, μB": 0.0, "relaxation volume, Å³": -8.3, "those distances in the perfect crystal, Å": {"Al": [2.92, 2.92, 2.92, 2.92, 2.92, 2.92, 2.92, 2.92], "Sc": [3.37, 3.37, 3.37, 3.37, 3.37, 3.37]}, "guest's distance from the site, Å": 0.02, "largest move of a host atom, Å": 0.32, "strain energy of the fixed cell, eV": 0.01, "atoms around the guest (x y z from it, Å)": "Al -1.50 -1.50 1.51; Al -1.50 -1.50 -1.52; Al -1.50 1.52 1.50; Al 1.52 -1.50 1.50; Al -1.49 1.52 -1.51; Al 1.52 -1.49 -1.51; Al 1.51 1.51 1.50; Al 1.51 1.51 -1.50; Sc 0.01 -3.41 0.00; Sc -3.41 0.01 0.00; Sc 0.01 0.01 3.42; Sc 0.01 0.01 -3.43; Sc 0.01 3.43 0.00; Sc 3.44 0.01 0.00"}}, "on the Al site": {"solution energy, eV": {"against pure Al": {"r²SCAN": -0.77, "PBEsol": -0.54, "RPBE": -0.66, "optB86b-vdW": -0.61}, "Sc-rich": {"r²SCAN": -1.76, "PBEsol": -1.47, "RPBE": -1.52, "optB86b-vdW": -1.56}, "Al-rich": {"r²SCAN": -0.77, "PBEsol": -0.54, "RPBE": -0.66, "optB86b-vdW": -0.61}}, "agreement": "r²SCAN, PBEsol, RPBE and optB86b-vdW put its value against pure Al from -0.77 to -0.54 eV, a spread of 30% of r²SCAN's value.", "in r²SCAN": {"guest's nearest atoms' distances, Å": {"Sc": [2.85, 2.85, 2.85, 2.85, 2.85, 2.85, 2.85, 2.85], "Al": [3.36, 3.36, 3.36, 3.36, 3.37, 3.37]}, "guest's Bader charge, e": -2.25, "guest's Bader volume, Å³": 29.2, "guest's moment, μB": 0.0, "relaxation volume, Å³": -6.6, "those distances in the perfect crystal, Å": {"Sc": [2.92, 2.92, 2.92, 2.92, 2.92, 2.92, 2.92, 2.92], "Al": [3.37, 3.37, 3.37, 3.37, 3.37, 3.37]}, "guest's distance from the site, Å": 0.0, "largest move of a host atom, Å": 0.07, "strain energy of the fixed cell, eV": 0.01, "atoms around the guest (x y z from it, Å)": "Sc 1.65 -1.64 1.65; Sc 1.65 -1.64 -1.65; Sc -1.65 -1.64 1.65; Sc -1.65 1.65 1.65; Sc -1.65 -1.64 -1.65; Sc 1.65 1.65 1.65; Sc 1.64 1.65 -1.65; Sc -1.65 1.65 -1.65; Al 0.00 -3.36 0.00; Al 3.36 0.00 0.00; Al -3.36 0.00 0.00; Al 0.00 0.00 3.36; Al 0.00 3.37 0.00; Al 0.00 0.00 -3.37"}}}, "compared": {"Sc-rich": {"lowest of these sites": {"r²SCAN": "Al site", "PBEsol": "Al site", "RPBE": "Al site", "optB86b-vdW": "Al site"}, "each route's highest saddle over the guest on its lowest site, eV": {"by Sc vacancies": {"r²SCAN": 4.77, "PBEsol": 4.69, "RPBE": 4.02, "optB86b-vdW": 4.52}, "by Al vacancies": {"r²SCAN": 3.24, "PBEsol": 3.19, "RPBE": 2.8, "optB86b-vdW": 2.99}}, "lowest of these routes": {"r²SCAN": "by Al vacancies", "PBEsol": "by Al vacancies", "RPBE": "by Al vacancies", "optB86b-vdW": "by Al vacancies"}}, "Al-rich": {"lowest of these sites": {"r²SCAN": "Al site", "PBEsol": "Al site", "RPBE": "Al site", "optB86b-vdW": "Al site"}, "each route's highest saddle over the guest on its lowest site, eV": {"by Sc vacancies": {"r²SCAN": 1.82, "PBEsol": 1.89, "RPBE": 1.43, "optB86b-vdW": 1.66}, "by Al vacancies": {"r²SCAN": 4.22, "PBEsol": 4.12, "RPBE": 3.66, "optB86b-vdW": 3.94}}, "lowest of these routes": {"r²SCAN": "by Sc vacancies", "PBEsol": "by Sc vacancies", "RPBE": "by Sc vacancies", "optB86b-vdW": "by Sc vacancies"}}}, "notes_on_the_results": {"doubts": ["In r²SCAN the guest and a vacancy on the Sc sites still repel by 0.24 eV when 5.84 Å apart. If that comes from the cell's size, that site's solution, binding and activation energies are off by up to as much.", "The route by Sc vacancies has doubts, which its own record lists.", "The route by Al vacancies has doubts, which its own record lists."]}, "run_times": ["r²SCAN relaxation of the perfect supercell, in our DFT code (108 atoms): 83 s on 16 vCPUs (AMD EPYC).", "r²SCAN single points at the full cutoff, on the fine mesh with a search for lower electronic states, and on the coarse mesh, in our DFT code, 3 runs (108 atoms): 31 to 45 s each on one H100.", "single points in PBEsol, RPBE, optB86b-vdW, in our DFT code, 3 runs (108 atoms): 9 to 17 s each on one H100.", "relaxations of a reference crystal or molecule in each functional, in our DFT code, 8 runs (1 to 2 atoms): 5 to 20 s each on 8 vCPUs (AMD EPYC).", "a search for single sites' forms with the learned potential PET-OMat-S 1.0, which only proposes structures, 2 runs (108 atoms): 50 to 52 s each on 4 vCPUs (AMD EPYC, Intel Xeon).", "r²SCAN relaxations of one site, in our DFT code, 2 runs (108 atoms): 176 to 198 s each on 8 vCPUs (AMD EPYC)."]}